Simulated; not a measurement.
{"formula": "Ca3PuO6", "space_group": "R-3", "property": "electric field gradients and quadrupole couplings", "method": {"name": "r²SCAN+U (U = 1 eV on Pu)", "program": "dft", "known_error": "In our tests on 74 crystals, none a known magnet or with a U, 83 quadrupole couplings lay typically 10% from the measured ones, but small ones can be far off, and in four salts with nearly degenerate d orbitals Fe's Mössbauer splittings were mostly 1.6 to 3 times too large."}, "notes": ["The gradients are for atoms at rest. Vzz is the tensor's principal value of largest size. A coupling is the size of eQVzz/h, for the isotope's tabulated quadrupole moment Q (Stone, IAEA, INDC(NDS)-0833, 2021). A site's number counts its element's sites in the structure's order.", "Spin–orbit coupling is left out, which can move the gradients at and beside Pu. In our tests it moved some heavy elements' by next to nothing, and Bi's in Bi₂Se₃ by over half.", "The remaining notes are on the crystal's structure and ground state.", "With spin–orbit coupling a gap in r²SCAN+U is usually too narrow, so it needn't be nearer the real one than the gap without.", "r²SCAN+U can choose the wrong magnetic order, or give one to a crystal that really has none."], "caution": "Some of these results are doubtful; see the notes after them.", "values": {"sites": {"Ca": {"Vzz_1e21_V_per_m2": -2.29, "asymmetry": 0.22, "isotope": "43Ca", "quadrupole_coupling_size_MHz": 2.26, "highest_NQR_line_MHz": 0.483}, "Pu1": {"Vzz_1e21_V_per_m2": null}, "Pu2": {"Vzz_1e21_V_per_m2": null}, "O1": {"Vzz_1e21_V_per_m2": 3.27, "asymmetry": 0.15, "Vzz_axis": "towards a neighbouring Pu", "isotope": "17O", "quadrupole_coupling_size_MHz": 2.02, "highest_NQR_line_MHz": 0.604}, "O2": {"Vzz_1e21_V_per_m2": 3.75, "asymmetry": 0.33, "Vzz_axis": "towards a neighbouring Pu", "isotope": "17O", "quadrupole_coupling_size_MHz": 2.32, "highest_NQR_line_MHz": 0.681}}}, "structure": {"cell": {"a": 9.576, "c": 11.348}, "sites": [["Ca", "18f", 0.039, 0.2675, 0.21], ["Pu", "3a", 0, 0, 0], ["Pu", "3b", 0, 0, 0.5], ["O", "18f", 0.0264, 0.1803, 0.8867], ["O", "18f", 0.029, 0.1983, 0.4055]], "relaxed_in": "r²SCAN+U (U = 1 eV on Pu)", "starting_structure": "a calculated one from the Alexandria database"}, "ground_state": {"method": "r²SCAN+U", "program": "dft", "energy_above_hull_meV_per_atom": 0, "magnetic_order": "ferromagnetic", "kind_of_order_is_decided_in_this_method": false}, "notes_on_the_results": {"notes": ["In 10²¹ V/m², Vzz comes out as −32.0 (asymmetry 0.01) at Pu1 and +37.7 (asymmetry 0.33) at Pu2. That isn't given as a value, since the f shell may be partly filled, and this calculation can't be relied on for which of its orbitals are filled.", "By Löwdin's projections, O1's p orbital along the axis of Vzz holds 1.54 electrons, and the two across it 1.66 each on average; O2's p orbital along the axis of Vzz holds 1.54 electrons, and the two across it 1.66 each on average. These counts move charge from anions to cations, so they compare only between sites with like neighbours, and to about 0.03 electron. In our tests an imbalance of under 0.2 electron followed the gradient poorly.", "The gradients are those of the magnetic state, whose order, uneven filling of the orbitals or slight distortion can give a site a gradient or an asymmetry that the structure's symmetry forbids. Where it makes a site's atoms differ, the largest is given. Vzz runs from +3.59 to +3.75 at O2. An NQR line leaves out the hyperfine field of that order, which would split it.", "The remaining notes are on the crystal's structure and ground state.", "The ground state's moments on plutonium are the spins alone, without the orbital moments that spin–orbit coupling brings. The real moments on plutonium, and their order, may be quite different, or they may vanish.", "The magnetic order is undecided, since the lowest states are too close to rank with confidence.", "The gap depends on the order: in r²SCAN+U and on the same k-points, another state, with opposed spins and no net moment, has a gap that is 0.10 eV wider.", "An order of the f orbitals shifts atoms by up to 0.01 Å, which is averaged out in the structure that is given.", "The electrons with a U may settle in several states, and this is the lowest that a search found in this cell."]}, "run_times": {"this_property": ["r²SCAN+U single point with electric field gradients (20 atoms, 128 k-points, spin-polarised): 31 s on 16 vCPUs (AMD EPYC).", "r²SCAN+U single point (20 atoms, 128 k-points, spin-polarised): 73 s on 16 vCPUs (Intel Xeon).", "Together these used 28 vCPU-minutes."]}}